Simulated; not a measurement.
{"formula": "NH4Zn4(NH3)(PO4)3", "space_group": "P-1", "property": "Bader charges", "method": {"name": "r²SCAN, with Bader's analysis of the density", "program": "our DFT code", "known_error": "In our tests on over 100 crystals, our DFT code's and VASP's mean charges of an element differed by 0.01 e in the median, and by about 0.3 e at most, in perchlorates, where our DFT code's match a calculation with all the electrons."}, "notes": ["Sites are numbered by element in the order of the structure's list, and are given only where an element's atoms differ by 0.05 e or more.", "A Bader charge is not an oxidation state: in a salt it's usually smaller, and in an alloy it also counts how the atoms share the space.", "Our own script averages the atoms' charges, and gives any maximum of the density on a bond between two like atoms of a non-metal or metalloid to those atoms.", "The remaining notes are on the crystal's structure and ground state.", "The gap in r²SCAN is typically 20 to 30% too narrow, by our tests."], "structure": {"cell": {"a": 5.18, "b": 7.979, "c": 15.908, "alpha": 94.11, "beta": 92.96, "gamma": 108.45}, "sites": [["Zn", "2i", 0.091, 0.4248, 0.1147], ["Zn", "2i", 0.1771, 1.0048, 0.892], ["Zn", "2i", 0.2145, 0.8348, 0.5401], ["Zn", "2i", 0.3852, 0.3643, 0.3702], ["P", "2i", 0.1788, 0.7581, 0.7267], ["P", "2i", 0.2141, 0.7974, 0.0516], ["P", "2i", 0.3696, 0.2421, 0.5621], ["O", "2i", 0.0164, 0.736, 0.6381], ["O", "2i", 0.0128, 0.6298, 0.081], ["O", "2i", 0.0333, 0.5966, 0.7727], ["O", "2i", 0.0637, 0.2096, 0.549], ["O", "2i", 0.15, 0.7939, 0.9539], ["O", "2i", 0.1769, 0.9632, 0.0967], ["O", "2i", 0.1804, 0.9338, 0.7732], ["O", "2i", 0.431, 0.0726, 0.585], ["O", "2i", 0.4725, 0.7654, 0.7123], ["O", "2i", 0.4884, 0.7087, 0.5221], ["O", "2i", 0.5014, 0.3859, 0.6337], ["O", "2i", 0.5087, 0.797, 0.0672], ["N", "2i", 0.171, 0.8496, 0.2783], ["N", "2i", 0.4551, 0.4005, 0.1104], ["H", "2i", 0.023, 0.9089, 0.2841], ["H", "2i", 0.0862, 0.7145, 0.2698], ["H", "2i", 0.2713, 0.8971, 0.2269], ["H", "2i", 0.3087, 0.8835, 0.3315], ["H", "2i", 0.3963, 0.4856, 0.9003], ["H", "2i", 0.4542, 0.3058, 0.0638], ["H", "2i", 0.4887, 0.6394, 0.834]], "relaxed_in": "r²SCAN", "starting_structure": "a calculated one from the Materials Project"}, "values": {"mean_charges_e": {"Zn": 1.39, "P": 3.87, "O": -1.52, "N": -1.18, "H": 0.48}, "charges_of_unlike_sites_e": {"Zn1": 1.35, "Zn2": 1.4, "Zn3": 1.41, "Zn4": 1.41, "N1": -1.14, "N2": -1.21, "H1": 0.5, "H2": 0.49, "H3": 0.49, "H4": 0.54, "H5": 0.46, "H6": 0.45, "H7": 0.45}, "mean_basin_volumes_Å3": {"Zn": 10.8, "P": 2.8, "O": 16.4, "N": 15.5, "H": 3.1}}, "ground_state": {"method": "r²SCAN", "program": "our DFT code", "energy_above_hull_meV_per_atom": 0, "magnetic_order": "none"}, "notes_on_the_results": {"notes": ["The basins leave out 3% of the cell, where the density is under 0.001 electrons per bohr³."]}, "run_times": {"this_property": ["Our DFT code, r²SCAN single point with Bader charges (56 atoms, 80 k-points): 48 s on 16 vCPUs (AMD EPYC)."]}}